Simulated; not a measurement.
{"material": "amorphous Si₀.₆Nb₀.₄O₂.₂ on GaN", "family": "amorphous insulators on GaN and silicon carbide", "design": {"channel": "GaN", "host": "Si", "guest": "Nb", "share": 0.4, "nitrogen": 0}, "what": "one periodic stack of amorphous Si₀.₆Nb₀.₄O₂.₂ and GaN(0001), with two interfaces", "formula": "Ga120Nb14H18N120O86Si21", "method": "Quenched from the melt with the learned potential PET-MAD, and partly relaxed in r²SCAN with the channel's inner planes held. The barriers use this stack's line-up, HSE06 edges for the channel, and dielectric-dependent PBE0 edges for the vibrating glass. The channel is two mirrored halves, whose backs are capped with hydrogen and face each other across a gap.", "check_against_measurements": {"summary": "Barriers for holes were compared with 18 photoemission values from three groups, mostly of simple oxides on GaN. A change of insulator within one group's values was 0.63 eV off, against 1.03 eV for predicting no change, but among the metal oxides alone it was hardly better than predicting no change. Barriers for electrons failed the same check (1.6 eV off, no better than no change), and oxynitrides, the interface's own dipole and the other properties are unchecked.", "properties": {"barrier for holes": {"bar": "missed, with an error in a change of 0.63 eV, where 0.5 was allowed and predicting no change gives 1.03", "least_change_taken_as_resolved": "0.65 eV"}}, "failed": {"barrier for electrons": "an error in a change of 1.63 eV, against a bar of 0.50 and 1.60 for predicting no change"}}, "known_limit": "Against 12 measured cases on GaN and SiC, ten of this method's conduction edges were within about 0.8 eV, as often high as low. MgO's was about 3 eV too low, and that of an oxide of Al and Ti 1.5 eV too high. So a change in the barrier for electrons between insulators was no better than predicting none.", "caveats": ["By our own rule, a cell is partly crystallised if its cations' strongest Bragg peak is over half a perfect crystal's. Glassy ones have 0.15 to 0.4 of it, and some lie between.", "The hybrid's gaps of these glasses can miss those of real films by about 2 eV either way. Silica's is 9.9 eV against a measured 8.9 (Afanas'ev and Stesmans, 2000), and MgO's barriers on GaN are 2.3 eV for holes and 0.1 for electrons, against a measured 1.2 and 2.8 (Supardan and colleagues, 2019)."], "against_photoemission": "This very pair wasn't compared. In the check's SiO₂ on GaN, the barrier for holes is within 0.1 eV of the median of 2 series of measurements (whose values span 1.2 eV). This design may miss by another amount.", "quench_ps": 13.8, "partly_crystallised": false, "strongest_bragg_peak_of_the_cations": 0.262, "barriers_ev": {"electrons": 1.737, "holes": 1.775}, "r2scan_gap_at_one_k_point_ev": 2.012, "largest_force_left_ev_angstrom": 0.028, "structure_from_learned_potential": {"lattice_angstrom": [[9.567, 5.524, 0.0], [-9.567, 5.524, 0.0], [0.0, 0.0, 47.354]], "sites_fractional": [["Ga", 0.0029, 0.5216, 0.5922], ["Ga", 0.1709, 0.8333, 0.5896], ["Ga", 0.0037, 0.9934, 0.5938], ["Ga", 0.1612, 0.3365, 0.5969], ["Ga", 0.3397, 0.6677, 0.592], ["Ga", 0.3359, 0.17, 0.5922], ["Ga", 0.5035, 0.4978, 0.5939], ["Ga", 0.6677, 0.8324, 0.5903], ["Ga", 0.5006, 0.0013, 0.5925], ["Ga", 0.6664, 0.3283, 0.5931], ["Ga", 0.8413, 0.6661, 0.5927], ["Ga", 0.8324, 0.167, 0.591], ["N", 0.1758, 0.6693, 0.5775], ["N", 0.3364, 0.0048, 0.5781], ["N", 0.1654, 0.1704, 0.5815], ["N", 0.3343, 0.4955, 0.5809], ["N", 0.502, 0.8362, 0.5784], ["N", 0.5036, 0.3346, 0.5789], ["N", 0.67, 0.6638, 0.5789], ["N", 0.8387, 0.0007, 0.5797], ["N", 0.665, 0.1644, 0.578], ["N", 0.8278, 0.4953, 0.5786], ["N", 0.0026, 0.8322, 0.5768], ["N", 0.9993, 0.343, 0.5811], ["Ga", 0.1678, 0.6668, 0.5369], ["Ga", 0.3343, 0.0012, 0.5373], ["Ga", 0.1662, 0.1673, 0.539], ["Ga", 0.3333, 0.4984, 0.5388], ["Ga", 0.4998, 0.834, 0.5374], ["Ga", 0.5009, 0.3339, 0.5379], ["Ga", 0.6671, 0.6651, 0.5379], ["Ga", 0.8347, 0.9998, 0.5379], ["Ga", 0.6658, 0.1665, 0.5374], ["Ga", 0.8321, 0.4992, 0.5376], ["Ga", 0.9997, 0.8331, 0.5369], ["Ga", 0.0008, 0.3353, 0.5387], ["N", 0.0, 0.5, 0.5241], ["N", 0.1667, 0.8333, 0.5241], ["N", 0.0, 0.0, 0.5241], ["N", 0.1667, 0.3333, 0.5241], ["N", 0.3333, 0.6667, 0.5241], ["N", 0.3333, 0.1667, 0.5241], ["N", 0.5, 0.5, 0.5241], ["N", 0.6667, 0.8333, 0.5241], ["N", 0.5, 0.0, 0.5241], ["N", 0.6667, 0.3333, 0.5241], ["N", 0.8333, 0.6667, 0.5241], ["N", 0.8333, 0.1667, 0.5241], ["Ga", 0.0, 0.5, 0.4828], ["Ga", 0.1667, 0.8333, 0.4828], ["Ga", 0.0, 0.0, 0.4828], ["Ga", 0.1667, 0.3333, 0.4828], ["Ga", 0.3333, 0.6667, 0.4828], ["Ga", 0.3333, 0.1667, 0.4828], ["Ga", 0.5, 0.5, 0.4828], ["Ga", 0.6667, 0.8333, 0.4828], ["Ga", 0.5, 0.0, 0.4828], ["Ga", 0.6667, 0.3333, 0.4828], ["Ga", 0.8333, 0.6667, 0.4828], ["Ga", 0.8333, 0.1667, 0.4828], ["N", 0.1667, 0.6667, 0.4693], ["N", 0.3333, 1.0, 0.4693], ["N", 0.1667, 0.1667, 0.4693], ["N", 0.3333, 0.5, 0.4693], ["N", 0.5, 0.8333, 0.4693], ["N", 0.5, 0.3333, 0.4693], ["N", 0.6667, 0.6667, 0.4693], ["N", 0.8333, 1.0, 0.4693], ["N", 0.6667, 0.1667, 0.4693], ["N", 0.8333, 0.5, 0.4693], ["N", 0.0, 0.8333, 0.4693], ["N", 1.0, 0.3333, 0.4693], ["Ga", 0.1667, 0.6667, 0.428], ["Ga", 0.3333, 1.0, 0.428], ["Ga", 0.1667, 0.1667, 0.428], ["Ga", 0.3333, 0.5, 0.428], ["Ga", 0.5, 0.8333, 0.428], ["Ga", 0.5, 0.3333, 0.428], ["Ga", 0.6667, 0.6667, 0.428], ["Ga", 0.8333, 1.0, 0.428], ["Ga", 0.6667, 0.1667, 0.428], ["Ga", 0.8333, 0.5, 0.428], ["Ga", 0.0, 0.8333, 0.428], ["Ga", 1.0, 0.3333, 0.428], ["N", 0.0, 0.5, 0.4145], ["N", 0.1667, 0.8333, 0.4145], ["N", 0.0, 0.0, 0.4145], ["N", 0.1667, 0.3333, 0.4145], ["N", 0.3333, 0.6667, 0.4145], ["N", 0.3333, 0.1667, 0.4145], ["N", 0.5, 0.5, 0.4145], ["N", 0.6667, 0.8333, 0.4145], ["N", 0.5, 0.0, 0.4145], ["N", 0.6667, 0.3333, 0.4145], ["N", 0.8333, 0.6667, 0.4145], ["N", 0.8333, 0.1667, 0.4145], ["Ga", 0.0, 0.5, 0.3731], ["Ga", 0.1667, 0.8333, 0.3731], ["Ga", 0.0, 0.0, 0.3731], ["Ga", 0.1667, 0.3333, 0.3731], ["Ga", 0.3333, 0.6667, 0.3731], ["Ga", 0.3333, 0.1667, 0.3731], ["Ga", 0.5, 0.5, 0.3731], ["Ga", 0.6667, 0.8333, 0.3731], ["Ga", 0.5, 0.0, 0.3731], ["Ga", 0.6667, 0.3333, 0.3731], ["Ga", 0.8333, 0.6667, 0.3731], ["Ga", 0.8333, 0.1667, 0.3731], ["N", 0.1667, 0.6667, 0.3596], ["N", 0.3333, 1.0, 0.3596], ["N", 0.1667, 0.1667, 0.3596], ["N", 0.3333, 0.5, 0.3596], ["N", 0.5, 0.8333, 0.3596], ["N", 0.5, 0.3333, 0.3596], ["N", 0.6667, 0.6667, 0.3596], ["N", 0.8333, 1.0, 0.3596], ["N", 0.6667, 0.1667, 0.3596], ["N", 0.8333, 0.5, 0.3596], ["N", 0.0, 0.8333, 0.3596], ["N", 1.0, 0.3333, 0.3596], ["H", 0.3333, 1.0, 0.3381], ["H", 0.1667, 0.1667, 0.3381], ["H", 0.3333, 0.5, 0.3381], ["H", 0.5, 0.8333, 0.3381], ["H", 0.6667, 0.6667, 0.3381], ["H", 0.6667, 0.1667, 0.3381], ["H", 0.8333, 0.5, 0.3381], ["H", 0.0, 0.8333, 0.3381], ["H", 1.0, 0.3333, 0.3381], ["Ga", 0.0023, 0.5077, 0.0012], ["Ga", 0.162, 0.8375, 0.999], ["Ga", 0.999, 0.9974, 0.0053], ["Ga", 0.1629, 0.3341, 0.0024], ["Ga", 0.3343, 0.6694, 0.0], ["Ga", 0.336, 0.1708, 0.9969], ["Ga", 0.4958, 0.5022, 0.0013], ["Ga", 0.6678, 0.8353, 0.0014], ["Ga", 0.4981, 0.0018, 0.0012], ["Ga", 0.668, 0.3354, 0.0005], ["Ga", 0.8235, 0.6616, 0.0006], ["Ga", 0.828, 0.1693, 0.9981], ["N", 0.1711, 0.6763, 0.0137], ["N", 0.3299, 0.0036, 0.0127], ["N", 0.1668, 0.1658, 0.0127], ["N", 0.3296, 0.5004, 0.0148], ["N", 0.501, 0.8353, 0.0136], ["N", 0.4999, 0.3358, 0.0129], ["N", 0.6639, 0.6661, 0.0151], ["N", 0.8353, 0.0061, 0.0132], ["N", 0.6652, 0.1688, 0.0142], ["N", 0.8326, 0.5028, 0.0142], ["N", 0.9899, 0.8265, 0.0141], ["N", 0.9945, 0.3349, 0.013], ["Ga", 0.168, 0.6686, 0.0548], ["Ga", 0.3329, 0.001, 0.0542], ["Ga", 0.1687, 0.1675, 0.0551], ["Ga", 0.3336, 0.5009, 0.0554], ["Ga", 0.4997, 0.8332, 0.0549], ["Ga", 0.5001, 0.3334, 0.0544], ["Ga", 0.6666, 0.6662, 0.0555], ["Ga", 0.8326, 0.0013, 0.0552], ["Ga", 0.6669, 0.1672, 0.0549], ["Ga", 0.8329, 0.5002, 0.0551], ["Ga", 0.9988, 0.8309, 0.0555], ["Ga", 0.9982, 0.3333, 0.0547], ["N", 0.0, 0.5, 0.0684], ["N", 0.1667, 0.8333, 0.0684], ["N", 0.0, 0.0, 0.0684], ["N", 0.1667, 0.3333, 0.0684], ["N", 0.3333, 0.6667, 0.0684], ["N", 0.3333, 0.1667, 0.0684], ["N", 0.5, 0.5, 0.0684], ["N", 0.6667, 0.8333, 0.0684], ["N", 0.5, 0.0, 0.0684], ["N", 0.6667, 0.3333, 0.0684], ["N", 0.8333, 0.6667, 0.0684], ["N", 0.8333, 0.1667, 0.0684], ["Ga", 0.0, 0.5, 0.1097], ["Ga", 0.1667, 0.8333, 0.1097], ["Ga", 0.0, 0.0, 0.1097], ["Ga", 0.1667, 0.3333, 0.1097], ["Ga", 0.3333, 0.6667, 0.1097], ["Ga", 0.3333, 0.1667, 0.1097], ["Ga", 0.5, 0.5, 0.1097], ["Ga", 0.6667, 0.8333, 0.1097], ["Ga", 0.5, 0.0, 0.1097], ["Ga", 0.6667, 0.3333, 0.1097], ["Ga", 0.8333, 0.6667, 0.1097], ["Ga", 0.8333, 0.1667, 0.1097], ["N", 0.1667, 0.6667, 0.1232], ["N", 0.3333, 1.0, 0.1232], ["N", 0.1667, 0.1667, 0.1232], ["N", 0.3333, 0.5, 0.1232], ["N", 0.5, 0.8333, 0.1232], ["N", 0.5, 0.3333, 0.1232], ["N", 0.6667, 0.6667, 0.1232], ["N", 0.8333, 1.0, 0.1232], ["N", 0.6667, 0.1667, 0.1232], ["N", 0.8333, 0.5, 0.1232], ["N", 0.0, 0.8333, 0.1232], ["N", 1.0, 0.3333, 0.1232], ["Ga", 0.1667, 0.6667, 0.1645], ["Ga", 0.3333, 1.0, 0.1645], ["Ga", 0.1667, 0.1667, 0.1645], ["Ga", 0.3333, 0.5, 0.1645], ["Ga", 0.5, 0.8333, 0.1645], ["Ga", 0.5, 0.3333, 0.1645], ["Ga", 0.6667, 0.6667, 0.1645], ["Ga", 0.8333, 1.0, 0.1645], ["Ga", 0.6667, 0.1667, 0.1645], ["Ga", 0.8333, 0.5, 0.1645], ["Ga", 0.0, 0.8333, 0.1645], ["Ga", 1.0, 0.3333, 0.1645], ["N", 0.0, 0.5, 0.1781], ["N", 0.1667, 0.8333, 0.1781], ["N", 0.0, 0.0, 0.1781], ["N", 0.1667, 0.3333, 0.1781], ["N", 0.3333, 0.6667, 0.1781], ["N", 0.3333, 0.1667, 0.1781], ["N", 0.5, 0.5, 0.1781], ["N", 0.6667, 0.8333, 0.1781], ["N", 0.5, 0.0, 0.1781], ["N", 0.6667, 0.3333, 0.1781], ["N", 0.8333, 0.6667, 0.1781], ["N", 0.8333, 0.1667, 0.1781], ["Ga", 0.0, 0.5, 0.2194], ["Ga", 0.1667, 0.8333, 0.2194], ["Ga", 0.0, 0.0, 0.2194], ["Ga", 0.1667, 0.3333, 0.2194], ["Ga", 0.3333, 0.6667, 0.2194], ["Ga", 0.3333, 0.1667, 0.2194], ["Ga", 0.5, 0.5, 0.2194], ["Ga", 0.6667, 0.8333, 0.2194], ["Ga", 0.5, 0.0, 0.2194], ["Ga", 0.6667, 0.3333, 0.2194], ["Ga", 0.8333, 0.6667, 0.2194], ["Ga", 0.8333, 0.1667, 0.2194], ["N", 0.1667, 0.6667, 0.2329], ["N", 0.3333, 1.0, 0.2329], ["N", 0.1667, 0.1667, 0.2329], ["N", 0.3333, 0.5, 0.2329], ["N", 0.5, 0.8333, 0.2329], ["N", 0.5, 0.3333, 0.2329], ["N", 0.6667, 0.6667, 0.2329], ["N", 0.8333, 1.0, 0.2329], ["N", 0.6667, 0.1667, 0.2329], ["N", 0.8333, 0.5, 0.2329], ["N", 0.0, 0.8333, 0.2329], ["N", 1.0, 0.3333, 0.2329], ["H", 0.3333, 1.0, 0.2544], ["H", 0.1667, 0.1667, 0.2544], ["H", 0.3333, 0.5, 0.2544], ["H", 0.5, 0.8333, 0.2544], ["H", 0.6667, 0.6667, 0.2544], ["H", 0.6667, 0.1667, 0.2544], ["H", 0.8333, 0.5, 0.2544], ["H", 0.0, 0.8333, 0.2544], ["H", 1.0, 0.3333, 0.2544], ["O", 0.0001, 0.6614, 0.6195], ["O", 0.5323, 0.4276, 0.731], ["O", 0.482, 0.7591, 0.8737], ["O", 0.2454, 0.2615, 0.7374], ["O", 0.8829, 0.7157, 0.8656], ["O", 0.8763, 0.5145, 0.92], ["Nb", 0.0294, 0.9253, 0.7965], ["O", 0.9628, 0.8581, 0.9196], ["O", 0.0905, 0.0297, 0.8713], ["O", 0.2301, 0.0156, 0.9157], ["Nb", 0.8347, 0.2874, 0.8662], ["O", 0.12, 0.504, 0.9211], ["Si", 0.3291, 0.4587, 0.816], ["O", 0.6371, 0.4153, 0.8089], ["O", 0.0994, 0.2741, 0.6911], ["Si", 0.1798, 0.2699, 0.7686], ["Nb", 0.7713, 0.8589, 0.7443], ["O", 0.8195, 0.6958, 0.6346], ["Nb", 0.2645, 0.4874, 0.9395], ["Si", 0.4205, 0.751, 0.8409], ["Si", 0.0365, 0.581, 0.932], ["O", 0.1194, 0.3317, 0.635], ["O", 0.6097, 0.4466, 0.921], ["O", 0.6372, 0.5249, 0.6817], ["O", 0.766, 0.2196, 0.9014], ["O", 0.1918, 0.5274, 0.6752], ["O", 0.3802, 0.2083, 0.6305], ["O", 0.7365, 0.8283, 0.68], ["O", 0.3047, 0.804, 0.6709], ["Si", 0.1964, 0.2166, 0.7033], ["O", 0.4499, 0.1486, 0.8275], ["O", 0.124, 0.7441, 0.9231], ["O", 0.6697, 0.314, 0.6323], ["O", 0.3557, 0.2229, 0.8849], ["O", 0.3454, 0.2885, 0.6858], ["O", 0.1762, 0.4073, 0.8298], ["Si", 0.6058, 0.8203, 0.8962], ["Nb", 0.7644, 0.9947, 0.8141], ["Nb", 0.8422, 0.518, 0.8115], ["O", 0.4846, 0.0017, 0.6319], ["O", 0.163, 0.3446, 0.9639], ["O", 0.0379, 0.7952, 0.6732], ["Nb", 0.7237, 0.199, 0.6584], ["O", 0.525, 0.1767, 0.9206], ["Si", 0.744, 0.4792, 0.94], ["O", 0.7592, 0.8981, 0.8812], ["O", 0.121, 0.1242, 0.7868], ["O", 0.9063, 0.9465, 0.8229], ["Si", 0.7791, 0.3704, 0.7457], ["Si", 0.8897, 0.186, 0.7548], ["O", 0.1518, 0.8045, 0.7279], ["Nb", 0.1775, 0.9192, 0.7011], ["O", 0.326, 0.6563, 0.6298], ["Si", 0.3219, 0.6702, 0.6629], ["O", 0.3413, 0.0761, 0.728], ["O", 0.7803, 0.1368, 0.6284], ["Nb", 0.64, 0.1019, 0.9351], ["O", 0.8823, 0.056, 0.7375], ["Nb", 0.9147, 0.8695, 0.8809], ["O", 0.4226, 0.6253, 0.8212], ["O", 0.6172, 0.2524, 0.7521], ["Si", 0.1225, 0.5089, 0.8426], ["O", 0.6079, 0.6992, 0.9165], ["O", 0.3985, 0.2361, 0.7826], ["Nb", 0.4454, 0.2407, 0.7447], ["Si", 0.6395, 0.6742, 0.9488], ["Si", 0.678, 0.5324, 0.7152], ["O", 0.8118, 0.1416, 0.8418], ["Si", 0.3425, 0.9377, 0.65], ["O", 0.7127, 0.8517, 0.7796], ["O", 0.7915, 0.1509, 0.96], ["O", 0.397, 0.368, 0.8288], ["O", 0.7644, 0.6245, 0.9577], ["O", 0.5004, 0.5457, 0.9633], ["O", 0.5979, 0.9359, 0.916], ["O", 0.3617, 0.2249, 0.9594], ["O", 0.5256, 0.4907, 0.6344], ["O", 0.7044, 0.3542, 0.9622], ["O", 0.6175, 0.8566, 0.7241], ["Nb", 0.491, 0.314, 0.6596], ["O", 0.1987, 0.9375, 0.8102], ["O", 0.8466, 0.2784, 0.7354], ["O", 0.0135, 0.938, 0.6297], ["O", 0.0493, 0.2928, 0.7634], ["O", 0.6502, 0.0206, 0.6796], ["O", 0.398, 0.879, 0.827], ["O", 0.9143, 0.3248, 0.6687], ["O", 0.9073, 0.7037, 0.8069], ["O", 0.0249, 0.4156, 0.8695], ["O", 0.594, 0.2502, 0.6802], ["O", 0.0147, 0.5704, 0.9656], ["O", 0.3321, 0.6513, 0.9614], ["O", 0.251, 0.6553, 0.8516], ["Si", 0.6159, 0.8666, 0.6899], ["Si", 0.335, 0.9805, 0.8307], ["O", 0.7751, 0.395, 0.8491], ["O", 0.3327, 0.0364, 0.6735], ["O", 0.6241, 0.781, 0.6275], ["O", 0.2993, 0.413, 0.783], ["O", 0.957, 0.8759, 0.7617], ["Si", 0.0822, 0.3651, 0.6659], ["Nb", 0.6655, 0.6817, 0.6525], ["Nb", 0.43, 0.2786, 0.9225], ["O", 0.2061, 0.8802, 0.6289], ["O", 0.7861, 0.4762, 0.7215], ["O", 0.8496, 0.4534, 0.7748], ["O", 0.3457, 0.4091, 0.9179], ["O", 0.0139, 0.5257, 0.822], ["O", 0.7397, 0.6856, 0.7289], ["Si", 0.476, 0.2948, 0.8133], ["O", 0.7033, 0.8222, 0.9645], ["O", 0.1083, 0.0485, 0.7046], ["O", 0.2862, 0.9667, 0.8636], ["O", 0.6049, 0.8682, 0.8292], ["Si", 0.1108, 0.8781, 0.9321], ["Si", 0.0228, 0.8001, 0.6395], ["Si", 0.2426, 0.0599, 0.8821], ["O", 0.1273, 0.9046, 0.9656], ["O", 0.7944, 0.1235, 0.7834], ["O", 0.5052, 0.0156, 0.9632], ["O", 0.4774, 0.7194, 0.6775]]}, "structure_after_r2scan": {"lattice_angstrom": [[9.567, 5.524, 0.0], [-9.567, 5.524, 0.0], [0.0, 0.0, 47.354]], "sites_fractional": [["Ga", 0.003, 0.5195, 0.5924], ["Ga", 0.1722, 0.8322, 0.5892], ["Ga", 0.0042, 0.9912, 0.5938], ["Ga", 0.161, 0.3341, 0.5969], ["Ga", 0.3393, 0.6648, 0.5919], ["Ga", 0.3364, 0.1686, 0.5923], ["Ga", 0.5037, 0.4959, 0.5938], ["Ga", 0.6674, 0.8301, 0.5906], ["Ga", 0.501, 0.9993, 0.5924], ["Ga", 0.6669, 0.3262, 0.5933], ["Ga", 0.841, 0.6643, 0.5926], ["Ga", 0.8325, 0.165, 0.5912], ["N", 0.1761, 0.6675, 0.5775], ["N", 0.3375, 0.0041, 0.578], ["N", 0.1657, 0.1684, 0.5815], ["N", 0.3341, 0.493, 0.5807], ["N", 0.5018, 0.8338, 0.5785], ["N", 0.5043, 0.333, 0.5789], ["N", 0.6698, 0.6622, 0.5788], ["N", 0.8389, 0.9985, 0.5799], ["N", 0.6653, 0.1626, 0.578], ["N", 0.828, 0.4935, 0.5786], ["N", 0.003, 0.8298, 0.5767], ["N", 0.9993, 0.3412, 0.5812], ["Ga", 0.1678, 0.6665, 0.5369], ["Ga", 0.3346, 0.0014, 0.5373], ["Ga", 0.1663, 0.1672, 0.5391], ["Ga", 0.3333, 0.498, 0.5388], ["Ga", 0.4998, 0.8338, 0.5375], ["Ga", 0.5012, 0.3339, 0.538], ["Ga", 0.667, 0.6651, 0.5379], ["Ga", 0.8346, 0.9996, 0.5381], ["Ga", 0.6658, 0.1664, 0.5375], ["Ga", 0.832, 0.499, 0.5377], ["Ga", 0.9996, 0.8328, 0.5368], ["Ga", 0.0008, 0.3353, 0.5388], ["N", 0.0, 0.5, 0.5241], ["N", 0.1667, 0.8333, 0.5241], ["N", 0.0, 0.0, 0.5241], ["N", 0.1667, 0.3333, 0.5241], ["N", 0.3333, 0.6667, 0.5241], ["N", 0.3333, 0.1667, 0.5241], ["N", 0.5, 0.5, 0.5241], ["N", 0.6667, 0.8333, 0.5241], ["N", 0.5, 0.0, 0.5241], ["N", 0.6667, 0.3333, 0.5241], ["N", 0.8333, 0.6667, 0.5241], ["N", 0.8333, 0.1667, 0.5241], ["Ga", 0.0, 0.5, 0.4828], ["Ga", 0.1667, 0.8333, 0.4828], ["Ga", 0.0, 0.0, 0.4828], ["Ga", 0.1667, 0.3333, 0.4828], ["Ga", 0.3333, 0.6667, 0.4828], ["Ga", 0.3333, 0.1667, 0.4828], ["Ga", 0.5, 0.5, 0.4828], ["Ga", 0.6667, 0.8333, 0.4828], ["Ga", 0.5, 0.0, 0.4828], ["Ga", 0.6667, 0.3333, 0.4828], ["Ga", 0.8333, 0.6667, 0.4828], ["Ga", 0.8333, 0.1667, 0.4828], ["N", 0.1667, 0.6667, 0.4693], ["N", 0.3333, 1.0, 0.4693], ["N", 0.1667, 0.1667, 0.4693], ["N", 0.3333, 0.5, 0.4693], ["N", 0.5, 0.8333, 0.4693], ["N", 0.5, 0.3333, 0.4693], ["N", 0.6667, 0.6667, 0.4693], ["N", 0.8333, 1.0, 0.4693], ["N", 0.6667, 0.1667, 0.4693], ["N", 0.8333, 0.5, 0.4693], ["N", 0.0, 0.8333, 0.4693], ["N", 1.0, 0.3333, 0.4693], ["Ga", 0.1667, 0.6667, 0.428], ["Ga", 0.3333, 1.0, 0.428], ["Ga", 0.1667, 0.1667, 0.428], ["Ga", 0.3333, 0.5, 0.428], ["Ga", 0.5, 0.8333, 0.428], ["Ga", 0.5, 0.3333, 0.428], ["Ga", 0.6667, 0.6667, 0.428], ["Ga", 0.8333, 1.0, 0.428], ["Ga", 0.6667, 0.1667, 0.428], ["Ga", 0.8333, 0.5, 0.428], ["Ga", 0.0, 0.8333, 0.428], ["Ga", 1.0, 0.3333, 0.428], ["N", 0.0, 0.5, 0.4145], ["N", 0.1667, 0.8333, 0.4145], ["N", 0.0, 0.0, 0.4145], ["N", 0.1667, 0.3333, 0.4145], ["N", 0.3333, 0.6667, 0.4145], ["N", 0.3333, 0.1667, 0.4145], ["N", 0.5, 0.5, 0.4145], ["N", 0.6667, 0.8333, 0.4145], ["N", 0.5, 0.0, 0.4145], ["N", 0.6667, 0.3333, 0.4145], ["N", 0.8333, 0.6667, 0.4145], ["N", 0.8333, 0.1667, 0.4145], ["Ga", 0.0, 0.5, 0.3731], ["Ga", 0.1667, 0.8333, 0.3731], ["Ga", 0.0, 0.0, 0.3731], ["Ga", 0.1667, 0.3333, 0.3731], ["Ga", 0.3333, 0.6667, 0.3731], ["Ga", 0.3333, 0.1667, 0.3731], ["Ga", 0.5, 0.5, 0.3731], ["Ga", 0.6667, 0.8333, 0.3731], ["Ga", 0.5, 0.0, 0.3731], ["Ga", 0.6667, 0.3333, 0.3731], ["Ga", 0.8333, 0.6667, 0.3731], ["Ga", 0.8333, 0.1667, 0.3731], ["N", 0.1667, 0.6667, 0.3596], ["N", 0.3333, 1.0, 0.3596], ["N", 0.1667, 0.1667, 0.3596], ["N", 0.3333, 0.5, 0.3596], ["N", 0.5, 0.8333, 0.3596], ["N", 0.5, 0.3333, 0.3596], ["N", 0.6667, 0.6667, 0.3596], ["N", 0.8333, 1.0, 0.3596], ["N", 0.6667, 0.1667, 0.3596], ["N", 0.8333, 0.5, 0.3596], ["N", 0.0, 0.8333, 0.3596], ["N", 1.0, 0.3333, 0.3596], ["H", 0.3333, 1.0, 0.3381], ["H", 0.1667, 0.1667, 0.3381], ["H", 0.3333, 0.5, 0.3381], ["H", 0.5, 0.8333, 0.3381], ["H", 0.6667, 0.6667, 0.3381], ["H", 0.6667, 0.1667, 0.3381], ["H", 0.8333, 0.5, 0.3381], ["H", 0.0, 0.8333, 0.3381], ["H", 1.0, 0.3333, 0.3381], ["Ga", 0.0021, 0.5066, 0.0011], ["Ga", 0.1623, 0.8367, 0.9986], ["Ga", 0.9987, 0.9975, 0.0048], ["Ga", 0.1631, 0.3333, 0.0022], ["Ga", 0.3338, 0.6679, 0.9994], ["Ga", 0.3362, 0.1699, 0.9965], ["Ga", 0.4957, 0.5015, 0.0011], ["Ga", 0.6679, 0.8341, 0.001], ["Ga", 0.4983, 0.0006, 0.0005], ["Ga", 0.6682, 0.3346, 0.0003], ["Ga", 0.8243, 0.6609, 0.0002], ["Ga", 0.8278, 0.1684, 0.9978], ["N", 0.1711, 0.6754, 0.0135], ["N", 0.3304, 0.0028, 0.0125], ["N", 0.1673, 0.1651, 0.0127], ["N", 0.3298, 0.4998, 0.0147], ["N", 0.5009, 0.8339, 0.0133], ["N", 0.5, 0.3352, 0.0127], ["N", 0.6645, 0.6653, 0.0149], ["N", 0.8348, 0.0051, 0.0131], ["N", 0.6651, 0.1679, 0.014], ["N", 0.8328, 0.5024, 0.0142], ["N", 0.9908, 0.8271, 0.0138], ["N", 0.9947, 0.334, 0.0129], ["Ga", 0.1682, 0.6686, 0.0545], ["Ga", 0.3331, 0.0008, 0.0539], ["Ga", 0.1688, 0.1674, 0.0549], ["Ga", 0.3336, 0.5009, 0.0553], ["Ga", 0.4995, 0.8331, 0.0546], ["Ga", 0.5001, 0.3334, 0.0542], ["Ga", 0.6666, 0.6662, 0.0553], ["Ga", 0.8325, 0.0012, 0.055], ["Ga", 0.6666, 0.1669, 0.0547], ["Ga", 0.8329, 0.5003, 0.055], ["Ga", 0.9987, 0.8308, 0.0553], ["Ga", 0.9982, 0.3331, 0.0545], ["N", 0.0, 0.5, 0.0684], ["N", 0.1667, 0.8333, 0.0684], ["N", 0.0, 0.0, 0.0684], ["N", 0.1667, 0.3333, 0.0684], ["N", 0.3333, 0.6667, 0.0684], ["N", 0.3333, 0.1667, 0.0684], ["N", 0.5, 0.5, 0.0684], ["N", 0.6667, 0.8333, 0.0684], ["N", 0.5, 0.0, 0.0684], ["N", 0.6667, 0.3333, 0.0684], ["N", 0.8333, 0.6667, 0.0684], ["N", 0.8333, 0.1667, 0.0684], ["Ga", 0.0, 0.5, 0.1097], ["Ga", 0.1667, 0.8333, 0.1097], ["Ga", 0.0, 0.0, 0.1097], ["Ga", 0.1667, 0.3333, 0.1097], ["Ga", 0.3333, 0.6667, 0.1097], ["Ga", 0.3333, 0.1667, 0.1097], ["Ga", 0.5, 0.5, 0.1097], ["Ga", 0.6667, 0.8333, 0.1097], ["Ga", 0.5, 0.0, 0.1097], ["Ga", 0.6667, 0.3333, 0.1097], ["Ga", 0.8333, 0.6667, 0.1097], ["Ga", 0.8333, 0.1667, 0.1097], ["N", 0.1667, 0.6667, 0.1232], ["N", 0.3333, 1.0, 0.1232], ["N", 0.1667, 0.1667, 0.1232], ["N", 0.3333, 0.5, 0.1232], ["N", 0.5, 0.8333, 0.1232], ["N", 0.5, 0.3333, 0.1232], ["N", 0.6667, 0.6667, 0.1232], ["N", 0.8333, 1.0, 0.1232], ["N", 0.6667, 0.1667, 0.1232], ["N", 0.8333, 0.5, 0.1232], ["N", 0.0, 0.8333, 0.1232], ["N", 1.0, 0.3333, 0.1232], ["Ga", 0.1667, 0.6667, 0.1645], ["Ga", 0.3333, 1.0, 0.1645], ["Ga", 0.1667, 0.1667, 0.1645], ["Ga", 0.3333, 0.5, 0.1645], ["Ga", 0.5, 0.8333, 0.1645], ["Ga", 0.5, 0.3333, 0.1645], ["Ga", 0.6667, 0.6667, 0.1645], ["Ga", 0.8333, 1.0, 0.1645], ["Ga", 0.6667, 0.1667, 0.1645], ["Ga", 0.8333, 0.5, 0.1645], ["Ga", 0.0, 0.8333, 0.1645], ["Ga", 1.0, 0.3333, 0.1645], ["N", 0.0, 0.5, 0.1781], ["N", 0.1667, 0.8333, 0.1781], ["N", 0.0, 0.0, 0.1781], ["N", 0.1667, 0.3333, 0.1781], ["N", 0.3333, 0.6667, 0.1781], ["N", 0.3333, 0.1667, 0.1781], ["N", 0.5, 0.5, 0.1781], ["N", 0.6667, 0.8333, 0.1781], ["N", 0.5, 0.0, 0.1781], ["N", 0.6667, 0.3333, 0.1781], ["N", 0.8333, 0.6667, 0.1781], ["N", 0.8333, 0.1667, 0.1781], ["Ga", 0.0, 0.5, 0.2194], ["Ga", 0.1667, 0.8333, 0.2194], ["Ga", 0.0, 0.0, 0.2194], ["Ga", 0.1667, 0.3333, 0.2194], ["Ga", 0.3333, 0.6667, 0.2194], ["Ga", 0.3333, 0.1667, 0.2194], ["Ga", 0.5, 0.5, 0.2194], ["Ga", 0.6667, 0.8333, 0.2194], ["Ga", 0.5, 0.0, 0.2194], ["Ga", 0.6667, 0.3333, 0.2194], ["Ga", 0.8333, 0.6667, 0.2194], ["Ga", 0.8333, 0.1667, 0.2194], ["N", 0.1667, 0.6667, 0.2329], ["N", 0.3333, 1.0, 0.2329], ["N", 0.1667, 0.1667, 0.2329], ["N", 0.3333, 0.5, 0.2329], ["N", 0.5, 0.8333, 0.2329], ["N", 0.5, 0.3333, 0.2329], ["N", 0.6667, 0.6667, 0.2329], ["N", 0.8333, 1.0, 0.2329], ["N", 0.6667, 0.1667, 0.2329], ["N", 0.8333, 0.5, 0.2329], ["N", 0.0, 0.8333, 0.2329], ["N", 1.0, 0.3333, 0.2329], ["H", 0.3333, 1.0, 0.2544], ["H", 0.1667, 0.1667, 0.2544], ["H", 0.3333, 0.5, 0.2544], ["H", 0.5, 0.8333, 0.2544], ["H", 0.6667, 0.6667, 0.2544], ["H", 0.6667, 0.1667, 0.2544], ["H", 0.8333, 0.5, 0.2544], ["H", 0.0, 0.8333, 0.2544], ["H", 1.0, 0.3333, 0.2544], ["O", 0.9998, 0.656, 0.6198], ["O", 0.5389, 0.4173, 0.73], ["O", 0.4863, 0.7512, 0.8732], ["O", 0.2526, 0.2536, 0.7373], ["O", 0.8851, 0.7028, 0.8643], ["O", 0.8763, 0.508, 0.9198], ["Nb", 0.0366, 0.9138, 0.7964], ["O", 0.9669, 0.8475, 0.9177], ["O", 0.0978, 0.0139, 0.8693], ["O", 0.2353, 0.0036, 0.9147], ["Nb", 0.8403, 0.2759, 0.8659], ["O", 0.1177, 0.4912, 0.9213], ["Si", 0.3393, 0.4466, 0.8161], ["O", 0.6487, 0.405, 0.8073], ["O", 0.1041, 0.2684, 0.6914], ["Si", 0.1866, 0.259, 0.7687], ["Nb", 0.7751, 0.848, 0.7441], ["O", 0.818, 0.6916, 0.6337], ["Nb", 0.2666, 0.4806, 0.9394], ["Si", 0.4258, 0.7391, 0.8402], ["Si", 0.0364, 0.5713, 0.9318], ["O", 0.1166, 0.3235, 0.635], ["O", 0.6098, 0.4408, 0.9205], ["O", 0.6428, 0.5173, 0.681], ["O", 0.7702, 0.212, 0.9015], ["O", 0.1914, 0.5197, 0.675], ["O", 0.3824, 0.203, 0.6303], ["O", 0.7374, 0.8207, 0.68], ["O", 0.3063, 0.7962, 0.6704], ["Si", 0.2004, 0.2096, 0.7034], ["O", 0.4639, 0.1388, 0.8262], ["O", 0.1269, 0.7332, 0.9222], ["O", 0.6708, 0.3093, 0.6325], ["O", 0.3576, 0.2139, 0.8845], ["O", 0.3483, 0.2808, 0.6855], ["O", 0.1868, 0.3925, 0.8302], ["Si", 0.6109, 0.8142, 0.8955], ["Nb", 0.7709, 0.9827, 0.8139], ["Nb", 0.8538, 0.5064, 0.8102], ["O", 0.485, 0.9968, 0.6317], ["O", 0.1669, 0.3381, 0.9638], ["O", 0.0403, 0.7899, 0.6731], ["Nb", 0.7234, 0.1907, 0.6589], ["O", 0.529, 0.1716, 0.9204], ["Si", 0.7442, 0.4749, 0.9396], ["O", 0.7635, 0.8878, 0.8804], ["O", 0.1282, 0.113, 0.7865], ["O", 0.9107, 0.9328, 0.8229], ["Si", 0.787, 0.3604, 0.7444], ["Si", 0.8964, 0.175, 0.7546], ["O", 0.15, 0.7933, 0.7275], ["Nb", 0.1788, 0.9121, 0.7015], ["O", 0.3261, 0.6466, 0.6297], ["Si", 0.3223, 0.6618, 0.6628], ["O", 0.3442, 0.0662, 0.7274], ["O", 0.7793, 0.1322, 0.6283], ["Nb", 0.6441, 0.0959, 0.9343], ["O", 0.8873, 0.0444, 0.7371], ["Nb", 0.9188, 0.8581, 0.879], ["O", 0.4304, 0.6137, 0.8209], ["O", 0.6245, 0.2425, 0.7503], ["Si", 0.1296, 0.4925, 0.8422], ["O", 0.6088, 0.6927, 0.9163], ["O", 0.4073, 0.2262, 0.782], ["Nb", 0.452, 0.2307, 0.7441], ["Si", 0.6398, 0.6701, 0.9486], ["Si", 0.6847, 0.5231, 0.7145], ["O", 0.8162, 0.1298, 0.8416], ["Si", 0.3432, 0.9307, 0.65], ["O", 0.7177, 0.84, 0.7795], ["O", 0.7951, 0.149, 0.9596], ["O", 0.4109, 0.3587, 0.8282], ["O", 0.7639, 0.6204, 0.9572], ["O", 0.4995, 0.5422, 0.9629], ["O", 0.6024, 0.9304, 0.9151], ["O", 0.3615, 0.2174, 0.9588], ["O", 0.5251, 0.4856, 0.6341], ["O", 0.7045, 0.3519, 0.9622], ["O", 0.6202, 0.8462, 0.7244], ["Nb", 0.4944, 0.309, 0.6593], ["O", 0.2094, 0.9305, 0.8097], ["O", 0.8545, 0.2673, 0.7348], ["O", 0.0168, 0.9333, 0.6294], ["O", 0.056, 0.2818, 0.7633], ["O", 0.6488, 0.0104, 0.6796], ["O", 0.4022, 0.8656, 0.826], ["O", 0.9141, 0.3149, 0.6692], ["O", 0.9223, 0.6931, 0.8062], ["O", 0.0315, 0.4004, 0.869], ["O", 0.5937, 0.2409, 0.6802], ["O", 0.013, 0.5628, 0.9652], ["O", 0.3294, 0.6453, 0.9611], ["O", 0.2559, 0.6414, 0.8507], ["Si", 0.6163, 0.8571, 0.6903], ["Si", 0.3452, 0.9719, 0.83], ["O", 0.784, 0.384, 0.8481], ["O", 0.3317, 0.0281, 0.6733], ["O", 0.6249, 0.7765, 0.6276], ["O", 0.3069, 0.4017, 0.783], ["O", 0.9639, 0.8664, 0.7617], ["Si", 0.0824, 0.3568, 0.6662], ["Nb", 0.6657, 0.6753, 0.6523], ["Nb", 0.4315, 0.271, 0.922], ["O", 0.2081, 0.8739, 0.6285], ["O", 0.7927, 0.4654, 0.72], ["O", 0.8599, 0.4459, 0.7732], ["O", 0.3454, 0.4008, 0.9175], ["O", 0.0215, 0.5055, 0.8207], ["O", 0.7474, 0.6764, 0.7281], ["Si", 0.4882, 0.2849, 0.8124], ["O", 0.7033, 0.8182, 0.9642], ["O", 0.1096, 0.0418, 0.7046], ["O", 0.3018, 0.9625, 0.8631], ["O", 0.6101, 0.8565, 0.8287], ["Si", 0.1131, 0.8674, 0.9309], ["Si", 0.0274, 0.7964, 0.6394], ["Si", 0.2492, 0.049, 0.8813], ["O", 0.1268, 0.894, 0.9644], ["O", 0.8016, 0.1127, 0.7833], ["O", 0.5083, 0.0088, 0.9625], ["O", 0.4778, 0.7109, 0.6775]]}, "definitions": "The barrier for holes is the channel's valence edge less the insulator's, and that for electrons is the insulator's conduction edge less the channel's. By our own rule, the glass's valence edge passes over one filled level for every 20 anions, which in oxides usually puts it 0.2 to 0.7 eV under the highest, and with nitrogen can put it further. Its conduction edge passes over up to as many empty levels that are spread over fewer than ten atoms.", "run_times": ["r²SCAN and HSE06 on the channel's crystal (4 atoms): 11 s on 16 vCPUs (Intel Xeon).", "melt, quench and vibrations of the glass with PET-MAD, 6 runs (112 atoms): 2,250 to 2,415 s each on 4 vCPUs (AMD EPYC).", "r²SCAN relaxation of the glass in the DFT code, 6 runs (112 atoms): 151 to 645 s each on 16 vCPUs (AMD EPYC, Intel Xeon).", "levels of the glass in the DFT code, once with HSE06 and twice with dielectric-dependent PBE0, 6 runs (112 atoms): 336 to 1,456 s each on 16 vCPUs (AMD EPYC, Intel Xeon).", "melt and quench of the insulator on the channel with PET-MAD, 10 runs (289 atoms): 721 to 1,954 s each on 16 vCPUs (AMD EPYC, Intel Xeon).", "r²SCAN relaxation of the stack in the DFT code, 10 runs (379 atoms): 291 to 763 s each on 16 vCPUs (AMD EPYC, Intel Xeon)."]}